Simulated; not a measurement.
{"formula": "CuTe", "space_group": "P-3m1", "property": "relaxed structure and formation energy", "method": {"name": "r²SCAN+rVV10", "program": "dft", "known_error": "On layered crystals in our tests, it missed measured formation enthalpies by 0.08 eV per atom and volumes by 1.9% on average. Its competing phases and elements may have used any of our builds. Put on one zero, their energies agreed within 0.13 meV per atom in nine of ten, but about one magnetic run in fifty ended in another state."}, "notes": ["A learned potential took the relaxation's first steps, and DFT finished it. No distortion of lower symmetry was looked for, except any that an order of spins or orbitals brings, so the crystal may be unstable against one.", "The values with spin–orbit coupling rest on a further run, with no atom moved. All the others leave it out.", "The hull is built from a list of measured and predicted phases of these elements, in the same method. Most of those were relaxed by a learned potential and then loosely by DFT, which in a few left the potential's cell as it was.", "In our tests the cohesive energies of 22 transition metals missed by 0.4 eV per atom on average, and a compound carries its elements' errors in proportion.", "The states at the Fermi level are averaged over about 0.1 eV.", "The formation energy is relative to fcc Cu and trigonal Te."], "values": {"formation_energy_eV_per_atom": -0.061, "energy_above_hull_meV_per_atom": 8, "cohesive_energy_eV_per_atom": 3.38, "band_gap_eV": 0.0, "states_at_fermi_level_per_eV_per_atom": 0.52, "unenhanced_sommerfeld_coefficient_mJ_per_K2_per_mol_of_atoms": 1.24, "density_g_per_cm3": 6.76, "volume_Å3_per_atom": 23.46, "magnetic_order": "none", "formation_energy_with_spin_orbit_eV_per_atom": -0.061, "band_gap_with_spin_orbit_eV": 0.0, "states_at_fermi_level_with_spin_orbit_per_eV_per_atom": 0.52, "dimensions_of_bonding": 2, "is_polar": false, "nearest_neighbours_Å": {"Cu–Te": 2.57}, "neighbours": {"Cu": "4 Te (3 at 2.57 and 1 at 2.58 Å) and 3 Cu at 2.60 Å [CuTe₄ tetrahedron, angles 98 to 119°]", "Te": "4 Cu (3 at 2.57 and 1 at 2.58 Å)"}, "lowest_mixture_of_other_formulas": [{"formula": "Cu5Te4", "space_group": "Pmm2", "share_of_atoms": 0.9, "formation_energy_eV_per_atom": -0.076, "structure_is_from": "our own calculations"}, {"formula": "Te", "share_of_atoms": 0.1}], "energy_above_that_mixture_meV_per_atom": 7}, "measured": ["Measured on CuTe (Pmmn): cohesive energy 578 kJ/mol (heats of formation).", "Measured on CuTe (orthorhombic, Pmmn): density 7.09 g/cm³ (298 K).", "Measured on CuTe (Pmmn): formation enthalpy -23.19 kJ/mol (powder, 298 K, high-speed emf).", "Measured on CuTe (Pmmn): formation enthalpy -6 kcal/mol (298 K).", "Measured on CuTe (Pmmn): formation enthalpy -23.6 kJ/mol, or -0.1223 eV/atom (powder, 298 K, emf).", "Measured on CuTe (Pmmn): volume 21.37 Å³/atom (diffraction).", "Measured on CuTe (Pmmn): volume 22.45 Å³/atom (diffraction)."], "structure": {"cell": {"a": 3.88, "c": 7.199}, "sites": [["Cu", "2d", "1/3", "2/3", 0.0914], ["Te", "2d", "1/3", "2/3", 0.7326]], "relaxed_in": "r²SCAN+rVV10", "before_relaxation": {"source": "a calculated one from the Alexandria database", "space_group": "P-3m1", "cell": {"a": 3.945, "c": 7.354}, "sites": [["Cu", "2d", "1/3", "2/3", 0.0912], ["Te", "2d", "1/3", "2/3", 0.7367]]}}, "notes_on_the_results": {"notes": ["Through its 4 Te, Cu shares edges with 3 Cu, and corners with 6 Cu (Cu–Te–Cu 98°).", "The strongest bonds, judged by their lengths, form layers, and the shortest contact between those is Te–Te at 4.03 Å.", "The crystal lies 8 meV per atom above another structure of this formula, a measured one (COD 1526237) in space group Pmmn. That structure has a formation energy of −0.069 eV per atom and 22.7 Å³ per atom, and is listed with 4 atoms in its primitive cell. On its own mesh of k-points, that structure's gap is zero in r²SCAN+rVV10.", "No lower state came from starting with parallel or opposed spins."]}, "run_times": {"relaxation_and_ground_state": ["The learned potential PET-MAD, first guess at the structure, which DFT may not use (4 atoms): 17 s on 4 vCPUs (AMD EPYC).", "r²SCAN+rVV10 single point, 10 runs: from 6 s (4 atoms, 405 k-points, light settings) to 12 s (8 atoms, 225 k-points, spin-polarised, light settings) on 4 vCPUs (AMD EPYC), summing to 85 s.", "r²SCAN+rVV10 single point, 2 runs (8 atoms, 250 k-points, spin-polarised, light settings): 8 s each on 16 vCPUs (AMD EPYC).", "r²SCAN+rVV10 relaxation (4 atoms, 450 k-points, 6 steps): 11 s on 4 vCPUs (AMD EPYC).", "r²SCAN+rVV10 relaxation (4 atoms, 2,601 k-points, 6 steps): 22 s on 16 vCPUs (AMD EPYC).", "r²SCAN+rVV10 single point with band energies (4 atoms, 576 k-points, bands at 292 k-points): 16 s on 4 vCPUs (AMD EPYC).", "r²SCAN+rVV10 single point with density of states (4 atoms, 1,800 k-points): 8 s on 16 vCPUs (AMD EPYC).", "r²SCAN+rVV10+SOC single point with density of states (4 atoms, 1,800 k-points): 19 s on 16 vCPUs (AMD EPYC).", "Together these used 26 vCPU-minutes."]}}